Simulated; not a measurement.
{"formula": "GaAlSb2", "space_group": "P-4m2", "property": "a dopant's or impurity's charge states, levels and formation energy", "of": {"defect": "interstitial Ar"}, "series": ["Guests between the atoms in GaAlSb2 (P-4m2)", "Ar between the atoms in different crystals"], "results": {"r²SCAN+rVV10": {"method": {"name": "r²SCAN+rVV10 supercell at one k-point, searched from several starting structures in PBEsol, corrected for its size, and set against HSE06's band edges, with the energies of the states that are stable or nearly so from a larger supercell of 96 atoms at four k-points", "program": "VASP 6.6.1 for the supercells and the alignment of the band edges, and our DFT code for the host's permittivities, gap in HSE06 and competing phases, with our own scripts for the search, the relaxations and the size correction", "known_error": "As it's run here, against 10 measured levels of interstitials (all in Si or Ge), this method was 0.08 eV off on average, or 7% of the gap (18% at worst), where guessing mid-gap is 27% off. Any that it didn't find in the gap (2) count as at its edge. That passed our mark. The tests of the method as it's run here weren't blind: the calculation, and our rules for which values count, were refined after results on those cases had been seen, though nothing was fitted to them. Formation energies were checked only for 8 interstitial 3d metals in Si, and were 0.43 eV (16%) from measured ones on average, and mostly too low.", "formation_energies": "They are VASP's, all lowered by 0.03 eV, which is our DFT code's difference from it on single points at a charge of 0, each with its own elements. That is because VASP's PAW files here are lighter."}, "values": {"host_band_gap_in_HSE06_eV": 1.09, "stable_charges": [0], "transition_levels": [], "formation_energy_with_fermi_level_at_valence_band_top_eV": {"0": 3.07}, "formation_energy_with_fermi_level_in_mid_gap_eV": 3.07, "growth_for_these_energies": {"favours_the_defect": "most", "chemical_potentials_from_elements_at_0_K_eV": {"Ar": 0.0}, "in_equilibrium_with": ["elemental Ar"]}}, "bader_charges": {"method": "Bader's partition of r²SCAN+rVV10's density in our DFT code, on VASP's structures and spins, in units of e. They are usually much smaller than formal charges.", "by_the_cell's_charge": {"0": {"guest": -0.2, "nearest_neighbours": [{"element": "Ga", "count": 2, "mean_charge": 0.42, "in_the_perfect_crystal": 0.4}, {"element": "Al", "count": 2, "mean_charge": 1.78, "in_the_perfect_crystal": 1.84}, {"element": "Sb", "count": 6, "mean_charge": -1.08, "in_the_perfect_crystal": -1.12}]}}}, "second_code": {"method": "Our DFT code repeated the stable states in r²SCAN+rVV10 as single points on VASP's structures and spins, with its own PAW files and its own energies of the elements. It then searched each for a lower electronic state, with the spin free and the atoms held. The structures, the band edges, any change in a larger supercell and any hydrogen-like estimate are taken from the first calculation, so those aren't checked.", "formation_energy_from_the_elements_in_mid_gap": {"VASP_eV": 3.11, "dft_eV": 3.07, "difference_as_percent": -1.1}, "search_by_charge": {"0": "It found no state more than 0.05 eV lower."}}}, "HSE06": {"method": {"name": "HSE06 supercell at one k-point, with the atoms relaxed from where r²SCAN+rVV10 left them after a search in PBEsol, and corrected for its size, with r²SCAN+rVV10's changes of energy in a larger supercell of 96 atoms at four k-points", "program": "Our DFT code, after the semilocal runs in VASP 6.6.1, with our own scripts for the search, the relaxations and the size correction", "known_error": "As it's run here, against 9 measured levels of interstitials (all in Si or Ge), this method was 0.13 eV off on average, or 12% of the gap (28% at worst), where guessing mid-gap is 26% off. Any that it didn't find in the gap (2) count as at its edge. That missed our pass mark, since it lacked over a fifth of the levels. It gave no value for 1 more. The tests of the method as it's run here weren't blind: the calculation, and our rules for which values count, were refined after results on those cases had been seen, though nothing was fitted to them."}, "values": {"host_band_gap_eV": 1.09, "stable_charges": [0], "transition_levels": []}}, "DD-RSH-CAM": {"method": {"name": "DD-RSH-CAM supercell at one k-point, with the atoms relaxed from where r²SCAN+rVV10 left them after a search in PBEsol, and corrected for its size, with r²SCAN+rVV10's changes of energy in a larger supercell of 96 atoms at four k-points", "program": "Our DFT code, after the semilocal runs in VASP 6.6.1, with our own scripts for the search, the relaxations and the size correction", "known_error": "As it's run here, against 9 measured levels of interstitials (all in Si or Ge), this method was 0.23 eV off on average, or 20% of the gap (54% at worst), and mostly too high, where guessing mid-gap is 26% off. Any that it didn't find in the gap (2) count as at its edge. That missed our pass mark, since it lacked over a fifth of the levels. It gave no value for 1 more. The tests of the method as it's run here weren't blind: the calculation, and our rules for which values count, were refined after results on those cases had been seen, though nothing was fitted to them."}, "values": {"host_band_gap_eV": 1.16, "stable_charges": [0], "transition_levels": []}}}, "agreement": "The functionals r²SCAN+rVV10, HSE06 and DD-RSH-CAM agree that this defect stays neutral, with no donor or acceptor level. These results aren't independent: the hybrids start from r²SCAN+rVV10's structures and spins, or from each other's, and try no other charge, and r²SCAN+rVV10 takes HSE06's band edges.", "formation_energy_from_the_elements_in_mid_gap": {"about": "The guest comes from its element at 0 K, and any atom that it replaces returns to its own, so no compound limits their chemical potentials. The Fermi level is in the middle of HSE06's gap, and each method has its own lowest charge there. The elements have r²SCAN's structures and magnetic orders in each method, but for weak moments and moves worth under 0.05 eV, and any change that r²SCAN found in a larger supercell is added in each. Unless it's noted otherwise, the r²SCAN and rev-vdW-DF2 values are VASP's, shifted by our DFT code's difference from it on single points in r²SCAN. The HSE06 value comes from the same code and supercells as its levels, with no dispersion forces. The rev-vdW-DF2 value comes from single points in VASP on r²SCAN's structures and spins, at each charge within 0.5 eV of the lowest in r²SCAN. HSE06's and rev-vdW-DF2's formation energies haven't been checked against measurements.", "r²SCAN+rVV10": {"program": "VASP, shifted towards our DFT code", "charge": 0, "energy_eV": 3.07}, "HSE06": {"program": "our DFT code", "charge": 0, "energy_eV": 3.37, "by_charge_with_fermi_level_at_valence_band_top_eV": {"0": 3.37}}, "rev-vdW-DF2": {"program": "VASP, shifted towards our DFT code", "charge": 0, "energy_eV": 2.93}, "agreement": {"on_the_sign": "they agree", "spread_eV": 0.44, "spread_as_percent_of_the_mean_size": 14}}, "explaining_quantities": {"about": "These are for the first supercell, and the charges that came out stable, except those whose energy is only an estimate. Each functional relaxes from the last one's structure, and stops once it's predicted to gain under 8 meV more (16 in r²SCAN, after its first step), so distances may be a few hundredths of an Å off its own minimum, or still the last one's. One k-point can split bonds that should be equal, by as much as 6% for a soft centre in a narrow gap, and so a splitting of that size doesn't show a real distortion. A guest's move off its site may be false too. Orbitals are Kohn–Sham ones at the supercell's one k-point, which misses the band edges, and count from that functional's own valence-band top with no correction for the cell's charge, so they aren't transition levels. The nearest atoms needn't all be bonded.", "host_band_edges_on_r²SCAN+rVV10's_structure_with_the_mean_potentials_aligned": {"r²SCAN+rVV10": {"valence_band_top_eV": 0.0, "conduction_band_bottom_eV": 0.73}, "HSE06": {"valence_band_top_eV": -0.23, "conduction_band_bottom_eV": 0.86}}, "host_static_permittivity_in_r²SCAN_principal_values": [13.6, 13.6, 13.6], "r²SCAN+rVV10": {"moments_and_shares": "within VASP's atomic spheres", "by_charge": {"0": {"no_atom_moved_in_this_functional": true, "nearest_atoms_Å": {"Al": [2.75, 2.76], "Ga": [2.82, 2.84], "Sb": [3.14, 3.14, 3.14, 3.14, 3.15, 3.17]}, "largest_move_of_a_host_atom_Å": 0.16, "the_cell's_moment_μB": 0, "highest_filled_orbital": {"eV": -0.15, "percent_on_the_guest": 0}, "lowest_empty_orbital": {"eV": 1.38, "percent_on_the_guest": 0}}}}, "HSE06": {"moments_and_shares": "Hirshfeld's and Voronoi's, in our DFT code", "by_charge": {"0": {"no_atom_moved_in_this_functional": true, "nearest_atoms_Å": {"Al": [2.75, 2.75], "Ga": [2.82, 2.84], "Sb": [3.13, 3.14, 3.14, 3.15, 3.14, 3.17]}, "largest_move_of_a_host_atom_Å": 0.16, "the_cell's_moment_μB": 0, "highest_filled_orbital": {"eV": -0.18, "percent_on_the_guest": 1}, "lowest_empty_orbital": {"eV": 1.76, "percent_on_the_guest": 1}}}}, "DD-RSH-CAM": {"moments_and_shares": "Hirshfeld's and Voronoi's, in our DFT code", "by_charge": {"0": {"no_atom_moved_in_this_functional": true, "nearest_atoms_Å": {"Al": [2.75, 2.75], "Ga": [2.82, 2.84], "Sb": [3.13, 3.14, 3.14, 3.15, 3.14, 3.18]}, "largest_move_of_a_host_atom_Å": 0.16, "the_cell's_moment_μB": 0, "highest_filled_orbital": {"eV": -0.18, "percent_on_the_guest": 1}, "lowest_empty_orbital": {"eV": 1.76, "percent_on_the_guest": 1}}}}}, "structure": {"host": {"relaxed_in": "r²SCAN+rVV10", "relaxed_by": "our DFT code", "cell": {"a": 4.338, "c": 6.129}, "sites": [["Ga", "1a", 0, 0, 0], ["Al", "1c", 0.5, 0.5, 0.5], ["Sb", "2g", 0, 0.5, 0.2487]], "starting_structure": "an ordered model of a disordered alloy, made by putting other elements into a structure from the Materials Project or the Crystallography Open Database and relaxing it with the learned potential PET-OMat"}, "defect_in_r²SCAN+rVV10": {"supercell_vectors_Å": [[-4.338, -8.677, -6.129], [4.338, -8.677, 6.129], [-8.677, 4.338, 6.129]], "the_16_nearest_atoms_from_the_guest_by_charge_Å": {"0": [["Al", 0.0, -2.25, 1.58], ["Al", -0.01, 2.26, 1.57], ["Ga", 2.29, 0.0, -1.65], ["Ga", -2.3, -0.01, -1.66], ["Sb", -2.22, 2.21, -0.05], ["Sb", -2.23, -2.21, -0.03], ["Sb", 0.0, 0.02, 3.14], ["Sb", 2.22, 2.23, -0.04], ["Sb", 2.23, -2.22, -0.03], ["Sb", -0.01, -0.01, -3.17], ["Ga", 2.18, 0.02, 4.6], ["Ga", -2.18, 0.01, 4.61], ["Al", -4.37, 2.16, 1.49], ["Ga", -2.16, -4.35, -1.55], ["Al", 4.35, -2.18, 1.54], ["Al", 4.35, 2.21, 1.53]]}}}, "notes": {"on all the methods": ["Charges from +2 to −2 were calculated, in a supercell of 48 atoms whose images lie 11.5 Å apart. There, at one mean-value k-point, away from Γ, VASP relaxed 47 defect structures with PBEsol, and then, with r²SCAN+rVV10, the best at each charge that the defect held. A relaxation stops, often at its first step in the second functional, once it is predicted to gain under 4 meV more in the first or 8 meV in the second (16 after its first step), and that gain is counted. One that runs out of steps may have up to 50 meV left. The size correction (after Kumagai and Oba) uses a static permittivity of 13.6. Of the structures in PBEsol, 24 began from random places, at a charge of 0. An earlier best structure at each such charge was also relaxed further in PBEsol, towards a tolerance of 0.2 meV. Where PBEsol left other forms near the best there, the lowest few were relaxed in r²SCAN+rVV10 too. Last, two in PBEsol began from the best structure of a nearby charge. That stage found no clearly lower state that is counted.", "Only its likeliest places and some random ones were calculated, so a lower one may have been missed.", "A guest that takes a host atom's site, and leaves that atom between the others, can count as this defect too, but the search often misses such forms. The values aren't compared with those of the two as separate defects, which may cost less.", "Only the nearest neighbours are listed, so longer bonds may be left out.", "Every value leaves out spin–orbit coupling, which in r²SCAN+rVV10 narrows the host's gap by 0.21 eV (28%).", "The host was relaxed with its symmetry kept. On a coarser k-mesh that both codes took, VASP's gap with the supercell's PAW files differs from our DFT code's in HSE06 by +0.032 eV (+2.9%), and in DD-RSH-CAM by +0.132 eV (+11.2%). The conduction-band bottom is set by our DFT code's gap, so depths below it from VASP's cells would change by as much against VASP's own.", "DD-RSH-CAM's share of exact exchange comes from the electronic permittivity in r²SCAN, and wasn't made self-consistent. Fitted to the screening in the random-phase approximation on r²SCAN's bands, its inverse range is 1.15 Å⁻¹.", "The search can still miss a lower structure. In 91 settled defects of a random sample, twelve further random starting structures at each charge that they held lowered the least energy at some Fermi level by over 0.1 eV in 11, in r²SCAN's first supercell. The median of those falls was 0.4 eV (17% of the gap), and the largest 1.9 eV. Counting unstable charges too, 27 of 424 states fell by over 0.1 eV. This record's search had one more round than was tested there, and how often that still misses a structure wasn't measured.", "To scale any error here, 0.1 eV is 9.1% of this crystal's gap in HSE06. The tests and other runs of ours that the methods' notes cite mostly used earlier builds of the programs."], "on r²SCAN+rVV10": ["Aligned by the mean electrostatic potential, HSE06's valence-band top lies 0.23 eV below r²SCAN+rVV10's, and its conduction-band bottom 0.13 eV above r²SCAN+rVV10's, whose gap is 0.73 eV with the supercell's settings. Unless it is said below, a deep level stays put while those edges move, so its depth changes by that edge's shift.", "With r²SCAN+rVV10, VASP also relaxed the states that are stable or nearly so in a larger supercell, of 96 atoms whose images lie 15.0 Å apart, and corrected them likewise. That changed their energies by 0.00 eV at 0. In that cell they and the perfect crystal were last relaxed with four k-points in place of one, which by itself changed their energies by up to 0.02 eV. The results include those changes, while the structures are the first cell's. Any other charge takes the change of the nearest one that was repeated. Counting from the valence-band top, the first cell alone gave no level in the gap.", "The defect is neutral at every Fermi level, with no level in the gap.", "At a charge of 0, it has 2 Al at 2.75 Å, 2 Ga at 2.83 Å and 6 Sb at 3.14 to 3.17 Å.", "With the Fermi level at the valence-band top, the formation energy is 5.40 eV at a charge of −1 and 7.41 eV at −2. By these runs those charges are never stable, and in a larger cell the defect may not keep them.", "The chemical potentials rest on energies at 0 K in r²SCAN+rVV10, by our DFT code, of the elements, the host and any competing phases, each relaxed within its symmetry and searched for lower magnetic states in small cells. Those phases were picked from lists of known and predicted crystals by earlier calculations and learned potentials' estimates, so one may have been missed. Unmeasured cells that seem to be only the host with a little of the guest weren't counted."], "on HSE06": ["Our DFT code then relaxed the perfect cell and three of the defect's structures in HSE06, on the same lattice but without dispersion forces. The perfect cell's atoms moved by up to 0.01 Å, which gained 0.00 eV, and the defect's structures were given the same moves beforehand. The valence-band top and the gap of 1.09 eV are HSE06's by our DFT code for the crystal's own cell, whose atoms were relaxed likewise, but on a k-mesh and with its symmetry kept. That hardly changed the gap.", "At each structure's end our DFT code searched for a lower electronic state, with the net spin free. The atoms were held in that search, so it can miss a state that is lower only once they have moved. For the states that count it found none more than 0.03 eV lower.", "With r²SCAN+rVV10, VASP also relaxed the states that are stable or nearly so in a larger supercell, of 96 atoms whose images lie 15.0 Å apart, and corrected them likewise. That changed their energies by 0.00 eV at 0. In that cell they and the perfect crystal were last relaxed with four k-points in place of one, which by itself changed their energies by up to 0.02 eV. HSE06 wasn't run in that cell, and its energies at those charges are given the same changes. Any other charge takes the change of the nearest one that was repeated.", "The defect is neutral at every Fermi level, with no level found in the gap. No positive state was found to be stable in the gap. No negative state was found to be stable in the gap.", "Counting from the valence-band top, the study from r²SCAN+rVV10's energies, in the same gap, has no level in the gap.", "At a charge of 0, it has 2 Al at 2.75 Å, 2 Ga at 2.83 Å and 6 Sb at 3.13 to 3.17 Å.", "In HSE06 some of the charge is in a band at a charge of −1, so that state is left out.", "The defect's own relaxation in HSE06 gained 0.00 eV at 0 and 0.02 eV at −2."], "on DD-RSH-CAM": ["Our DFT code then relaxed the perfect cell and three of the defect's structures in DD-RSH-CAM, on the same lattice but without dispersion forces. The perfect cell's atoms moved by up to 0.02 Å, which gained 0.02 eV, and the defect's structures were given the same moves beforehand. The valence-band top and the gap of 1.16 eV are DD-RSH-CAM's by our DFT code for the crystal's own cell, whose atoms were relaxed likewise, but on a k-mesh and with its symmetry kept. That narrowed the gap by 0.01 eV. DD-RSH-CAM's share of exact exchange falls from 100% at short range to 8% at long range, which is the inverse of the crystal's electronic permittivity, and is half way between at 0.4 Å.", "At each structure's end our DFT code searched for a lower electronic state, with the net spin free. The atoms were held in that search, so it can miss a state that is lower only once they have moved. For the states that count it found none more than 0.03 eV lower.", "With r²SCAN+rVV10, VASP also relaxed the states that are stable or nearly so in a larger supercell, of 96 atoms whose images lie 15.0 Å apart, and corrected them likewise. That changed their energies by 0.00 eV at 0. In that cell they and the perfect crystal were last relaxed with four k-points in place of one, which by itself changed their energies by up to 0.02 eV. DD-RSH-CAM wasn't run in that cell, and its energies at those charges are given the same changes. Any other charge takes the change of the nearest one that was repeated.", "The defect is neutral at every Fermi level, with no level found in the gap. No positive state was found to be stable in the gap. No negative state was found to be stable in the gap.", "Counting from the valence-band top, the study from r²SCAN+rVV10's energies, in HSE06's gap of 1.1 eV, has no level in the gap.", "At a charge of 0, it has 2 Al at 2.75 Å, 2 Ga at 2.83 Å and 6 Sb at 3.13 to 3.18 Å.", "In DD-RSH-CAM some of the charge is in a band at a charge of −1 and −2, so those are left out.", "The defect's own relaxation in DD-RSH-CAM gained 0.00 eV at 0."]}, "run_times": ["HSE06 single point, with a search for lower states, in our DFT code (48 atoms): 322 s on 8 vCPUs (Intel Xeon).", "HSE06 relaxation, with a search for lower states, in our DFT code, 4 runs (48 to 49 atoms): 96 to 968 s each on 8 vCPUs (AMD EPYC, Intel Xeon).", "HSE06 band edges of the host in our DFT code, 2 runs (4 atoms): 9 to 13 s each on 16 vCPUs (AMD EPYC, Intel Xeon).", "HSE06 relaxation of the host's own cell in our DFT code (4 atoms): 20 s on 8 vCPUs (Intel Xeon).", "DD-RSH-CAM single point, with a search for lower states, in our DFT code (48 atoms): 326 s on 8 vCPUs (Intel Xeon).", "DD-RSH-CAM relaxation, with a search for lower states, in our DFT code, 4 runs (48 to 49 atoms): 146 to 933 s each on 8 vCPUs (AMD EPYC, Intel Xeon).", "DD-RSH-CAM band edges of the host in our DFT code, 2 runs (4 atoms): 12 s each on 16 vCPUs (AMD EPYC).", "DD-RSH-CAM relaxation of the host's own cell in our DFT code (4 atoms): 11 s on 8 vCPUs (AMD EPYC).", "HSE06 single point of a reference in our DFT code (1 atoms): 5 s on 8 vCPUs (AMD EPYC).", "r²SCAN+rVV10 single point, with a search for lower states, in our DFT code, 2 runs (48 to 49 atoms): 32 to 51 s each on 8 vCPUs (AMD EPYC).", "r²SCAN+rVV10 single point of a reference in our DFT code (1 atoms): 6 s on 8 vCPUs (Intel Xeon)."]}